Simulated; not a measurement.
{"material": "amorphous Ge₄₈Sb₁₄Se₂₇Te₁₁", "family": "infrared chalcogenide glasses", "design": {"base": "Ge", "second": "Se", "second_percent": 27, "third": "Sb", "third_percent": 14, "fourth": "Te", "fourth_percent": 11}, "nominal_atomic_percent": {"Ge": 48.0, "Sb": 14.0, "Se": 27.0, "Te": 11.0}, "method": "One cell of this glass, which learned potentials quenched from the melt and DFT then relaxed. One cell's values scatter about the glass's. The melts were cooled under a load, which was chosen to bring six trial glasses near their measured densities. So fast a quench leaves more disorder than a real glass has, and the composition may really crystallise or unmix. VASP then calculated the cells in r²SCAN+rVV10 at one k-point, without spin. A cell counts as relaxed if no force is over 0.15 eV/Å. A learned potential proposes how the ions follow a strain or a field, and directions in which it slides are pinned. That can leave one cell's modulus a fifth too high. The moduli are Voigt's averages, an upper bound. Neighbours are counted within 0.4 Å of the sum of their covalent radii but not across four-membered rings, and their means are over the atoms. The mean bond length averages each kind of bond's median. The formation energy is from the elements' crystals and molecules, whose runs had their own cutoff and k-meshes, with no correction. The electrons' responses are plain r²SCAN's. The spectrum is of independent electrons on a finer mesh, with the empty bands raised by HSE06's shift. Tauc's line is fitted where α is 100,000 to 400,000 per cm. The index is at 1550 nm, from that spectrum alone. The index leaves out the defects' absorption, below the Tauc gap or under 0.25 eV in r²SCAN. A nearly gapless cell's index can be a fifth from the others'.", "check_against_measurements": {"summary": "Against measurements on chalcogenide films and glasses, this method's mean error, and its root-mean-square error in a change, were: density 3% low and 4% (32 cases, and 1 with no value); Young's modulus 14% low and 20% (32 cases); index 7% high and 11% (18 cases); dielectric constant κ 4% high and 24% (8 cases, and 2 with no value); Tauc gap 22% low and 29% (27 cases). Over amorphous materials of all sorts, they were 1% high and 2% for 50 bond lengths, and 1% high and 13% for 53 coordination numbers. Between like materials the Tauc gap did no better than predicting no change. There were too few cases to judge dielectric constant κ. No formation energy or thermal conductivity was compared.", "properties": {"density": {"bar": "met", "least_change_taken_as_resolved": "10%"}, "Young's modulus": {"bar": "missed, with an error in a change of 20%, against a bar of 13% and 44% for predicting no change", "least_change_taken_as_resolved": "22%"}, "refractive index": {"bar": "missed, with an error in a change of 11%, against a bar of 3.5% and 22% for predicting no change", "least_change_taken_as_resolved": "13%"}, "mean bond length": {"bar": "missed, with an error in a change of 2.7% among films, against a bar of 2% and 22% for predicting no change", "least_change_taken_as_resolved": "4%"}, "mean coordination number": {"bar": "missed, with an error in a change of 13% (15% among films), against a bar of 10% and 69% for predicting no change", "least_change_taken_as_resolved": "17%"}}, "failed": {"Tauc gap, between like materials": "an error in a change of 29%, against a bar of 9% and 24% for predicting no change"}}, "atoms_in_the_cell": {"Ge": 48, "Sb": 14, "Se": 27, "Te": 11}, "density_g_per_cm3": 5.241, "youngs_modulus_gpa": 30.473, "mean_coordination": 3.2, "mean_bond_length_angstrom": 2.574, "formation_energy_ev_per_atom": 0.001, "bulk_modulus_gpa": 26.587, "shear_modulus_gpa": 11.64, "failures": [], "structure_from_the_learned_potential": {"cubic_cell_side_angstrom": 14.054, "positions_angstrom": {"Ge": [[12.53, 3.225, 5.743], [1.586, 9.881, 11.528], [2.914, 1.311, 0.8], [13.031, 1.673, 13.215], [9.763, 5.758, 10.327], [2.888, 7.929, 5.812], [6.564, 5.58, 12.573], [12.388, 2.609, 11.067], [11.667, 7.775, 7.421], [11.313, 5.206, 13.405], [0.824, 13.387, 6.343], [6.778, 2.391, 11.178], [6.1, 6.743, 8.086], [6.888, 9.787, 1.034], [3.351, 6.772, 11.934], [6.721, 2.207, 1.453], [8.824, 2.377, 0.139], [5.382, 9.499, 13.072], [8.604, 8.027, 0.479], [8.825, 4.745, 13.575], [13.849, 1.986, 9.224], [8.492, 3.608, 9.811], [5.427, 4.475, 2.012], [10.02, 10.816, 13.036], [2.908, 12.301, 7.327], [6.617, 11.594, 8.783], [1.723, 4.626, 4.045], [2.43, 13.478, 9.549], [10.176, 1.871, 10.348], [11.377, 13.865, 13.485], [3.505, 5.539, 5.442], [8.288, 11.078, 4.873], [2.858, 13.462, 2.449], [0.013, 6.527, 11.258], [8.747, 12.86, 2.949], [3.225, 11.858, 11.227], [12.21, 7.35, 0.23], [10.0, 10.561, 8.439], [4.559, 12.569, 5.441], [14.028, 6.461, 3.948], [4.478, 10.671, 3.721], [1.388, 1.143, 12.806], [9.374, 2.835, 4.113], [0.786, 13.207, 3.821], [10.503, 2.371, 1.921], [13.142, 13.906, 8.197], [0.671, 2.616, 4.9], [12.044, 5.051, 11.052]], "Sb": [[10.97, 8.832, 5.097], [5.534, 2.435, 6.92], [13.778, 9.168, 4.467], [8.216, 3.35, 7.107], [6.407, 7.848, 11.163], [2.284, 1.999, 10.344], [11.118, 13.84, 2.073], [7.857, 6.004, 6.106], [12.679, 3.572, 1.009], [10.372, 0.087, 8.288], [9.219, 8.143, 11.818], [8.985, 0.468, 12.337], [0.841, 9.099, 7.176], [4.116, 10.203, 8.607]], "Se": [[5.219, 0.978, 0.084], [5.284, 6.339, 0.421], [10.037, 6.092, 7.902], [1.826, 7.723, 10.033], [9.669, 12.272, 10.012], [5.037, 4.066, 11.508], [7.921, 9.484, 8.177], [0.149, 1.313, 2.991], [2.821, 8.938, 3.638], [12.235, 11.78, 12.777], [6.831, 12.663, 6.231], [11.719, 9.204, 9.319], [4.115, 11.616, 1.602], [5.058, 8.648, 6.646], [4.301, 0.426, 4.05], [5.591, 5.609, 4.219], [8.022, 11.97, 0.782], [13.142, 8.466, 12.387], [6.524, 9.426, 3.4], [0.18, 12.474, 9.761], [1.51, 5.196, 12.516], [12.8, 3.804, 8.02], [11.046, 1.415, 5.355], [13.798, 6.742, 7.473], [7.59, 1.01, 3.503], [3.001, 8.922, 13.42], [1.923, 1.51, 6.563]], "Te": [[2.806, 3.904, 1.738], [10.755, 9.31, 1.291], [5.736, 11.852, 11.931], [5.772, 0.892, 9.228], [12.995, 11.67, 2.875], [8.665, 5.837, 1.922], [0.384, 7.029, 1.43], [10.987, 11.503, 6.183], [4.096, 4.781, 7.895], [11.655, 5.283, 4.368], [1.702, 12.644, 13.273]]}}, "structure_relaxed_by_dft": {"cubic_cell_side_angstrom": 14.036, "positions_angstrom": {"Ge": [[12.519, 3.309, 5.657], [1.473, 9.826, 11.457], [3.019, 1.317, 0.684], [13.029, 1.672, 13.173], [9.754, 5.746, 10.288], [2.966, 7.863, 5.898], [6.525, 5.756, 12.425], [12.359, 2.569, 11.002], [11.67, 7.721, 7.384], [11.25, 5.171, 13.381], [0.801, 13.383, 6.292], [6.676, 2.366, 11.448], [6.119, 6.498, 8.21], [6.736, 9.957, 1.106], [3.276, 6.744, 11.933], [6.614, 2.151, 1.442], [8.699, 2.328, 0.082], [5.297, 9.303, 13.037], [8.249, 7.971, 0.467], [8.741, 4.706, 13.428], [13.847, 2.008, 9.153], [8.378, 3.635, 9.942], [5.801, 4.64, 1.954], [9.816, 10.788, 13.084], [2.882, 12.221, 7.348], [6.816, 11.659, 8.641], [1.764, 4.606, 3.807], [2.331, 13.35, 9.555], [10.101, 1.873, 10.353], [11.369, 13.866, 13.499], [3.403, 5.416, 5.51], [8.387, 11.234, 4.956], [2.887, 13.488, 2.385], [14.017, 6.471, 11.293], [8.873, 12.88, 2.936], [3.104, 11.778, 11.296], [12.116, 7.345, 0.201], [10.143, 10.616, 8.306], [4.528, 12.715, 5.49], [0.005, 6.444, 3.989], [4.539, 10.733, 3.843], [1.386, 1.06, 12.785], [9.272, 2.85, 4.041], [0.807, 13.158, 3.776], [10.429, 2.423, 1.842], [13.059, 13.935, 8.108], [0.709, 2.653, 4.816], [12.026, 5.006, 11.017]], "Sb": [[11.104, 8.866, 5.048], [5.465, 2.409, 7.057], [13.947, 9.179, 4.429], [8.168, 3.31, 7.216], [6.397, 8.034, 10.852], [2.282, 1.885, 10.309], [11.21, 13.921, 2.112], [7.719, 5.9, 6.058], [12.664, 3.58, 0.996], [10.254, 0.19, 8.225], [9.131, 8.092, 11.801], [9.027, 0.386, 12.328], [0.906, 9.141, 7.181], [4.325, 10.28, 8.695]], "Se": [[5.265, 0.774, 14.007], [5.513, 6.852, 0.304], [10.016, 6.054, 7.871], [1.754, 7.58, 9.999], [9.909, 12.285, 9.944], [4.922, 4.084, 11.781], [8.085, 9.562, 7.859], [0.182, 1.308, 2.93], [3.054, 8.827, 3.684], [12.084, 11.686, 12.889], [6.825, 12.854, 6.271], [11.737, 9.156, 9.269], [4.163, 11.563, 1.661], [5.125, 8.482, 6.841], [4.275, 0.524, 4.01], [5.574, 4.946, 4.539], [8.035, 12.035, 0.781], [13.045, 8.442, 12.324], [6.697, 9.639, 3.57], [0.023, 12.465, 9.717], [1.449, 5.194, 12.637], [12.691, 3.806, 7.98], [11.005, 1.511, 5.315], [13.838, 6.747, 7.422], [7.605, 0.93, 3.465], [2.851, 8.928, 13.357], [1.898, 1.511, 6.542]], "Te": [[3.113, 3.84, 1.606], [10.593, 9.221, 1.251], [5.608, 11.799, 11.944], [5.732, 0.88, 9.397], [13.014, 11.555, 2.885], [8.683, 5.735, 1.861], [0.322, 7.16, 1.453], [11.196, 11.552, 6.083], [3.972, 4.719, 8.055], [11.58, 5.337, 4.261], [1.477, 12.53, 13.307]]}}, "run_times": ["melt and quench on a learned NEP in LAMMPS, and an anneal on PET-MAD-S 1.6, 6 runs (100 atoms): 722 to 1,275 s each on 4 vCPUs (AMD EPYC, Intel Xeon).", "r²SCAN+rVV10 relaxation in VASP, 6 runs (100 atoms): 593 to 1,233 s each on 16 vCPUs (AMD EPYC).", "r²SCAN response to a field in VASP, with no result: 7,488 s on 16 vCPUs (AMD EPYC).", "r²SCAN+rVV10 elastic constants in VASP, 6 runs (100 atoms): 642 to 1,114 s each on 16 vCPUs (AMD EPYC, Intel Xeon).", "HSE06 levels in VASP, 4 runs (100 atoms): 89 to 255 s each on 16 vCPUs (AMD EPYC, Intel Xeon).", "r²SCAN optical spectrum in VASP, 4 runs (100 atoms): 600 to 866 s each on 16 vCPUs (AMD EPYC, Intel Xeon).", "r²SCAN response to a field in VASP, 3 runs (100 atoms): 2,839 to 3,648 s each on 16 vCPUs (AMD EPYC).", "r²SCAN+rVV10 force constants in VASP, 2 runs (100 atoms): 740 to 757 s each on 16 vCPUs (AMD EPYC).", "r²SCAN+rVV10 force constants in VASP, with no result: 330 s on 16 vCPUs (AMD EPYC)."]}